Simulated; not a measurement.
{"formula": "AgCu2PS4", "space_group": "I-42m", "property": "point defect", "of": {"defect": "S vacancy"}, "method": {"name": "r²SCAN supercell at one k-point, searched from several starting structures in PBEsol, corrected for its size, and set against HSE06's band edges", "program": "VASP 6.6.1, with our DFT code for the band edges and the permittivity, and pydefect 0.10.1 for the correction", "known_error": "Seven anion vacancies' levels were 0.6 eV from measured ones on average; formation energies were 0.5 eV off for Schottky and Frenkel pairs, nearly all in halides, and a like calculation of neutral oxygen vacancies was 0.8 eV off."}, "notes": ["Charges from +2 to −2 were calculated, in a supercell of 48 atoms whose images lie 10.0 Å apart. There, at one mean-value k-point, away from Γ, VASP relaxed 14 defect structures with PBEsol, and then, with r²SCAN, the best at each charge that the defect held. A relaxation stops, often at its first step in the second functional, once it is predicted to gain under 4 meV more in the first or 8 meV in the second, and that gain is counted. One that runs out of steps may have up to 50 meV left. The size correction (after Kumagai and Oba) uses a static permittivity of 9.8 to 10.0 by axis.", "The remaining notes are on the crystal's structure and ground state.", "r²SCAN puts Cu's and Ag's filled d levels too high, so such a compound's gap is typically 0.6 to 1.1 eV too narrow, and can close."], "caution": "Some of these results are doubtful; see the notes after them.", "values": {"host_band_gap_eV": 2.53, "stable_charges": [0, -2], "transition_levels": [{"charges": "0/-2", "above_valence_band_eV": 2.04, "below_conduction_band_eV": 0.49}], "formation_energy_with_fermi_level_at_valence_band_top_eV": {"0": 0.93, "-1": 3.16, "-2": 5.02}, "formation_energy_with_fermi_level_in_mid_gap_eV": 0.93, "growth_for_these_energies": {"favours_the_defect": "most", "chemical_potentials_from_elements_at_0_K_eV": {"S": -0.5}, "in_equilibrium_with": ["elemental Ag", "solid Ag₃PS₄ from the Materials Project", "solid Cu₃PS₄ from the Materials Project", "solid Cu₂P₇ from the Materials Project"]}, "opposite_growth": {"chemical_potentials_from_elements_at_0_K_eV": {"S": 0.0}, "in_equilibrium_with": ["elemental S"], "adds_to_formation_energy_eV": 0.5}, "capture_of_a_carrier": {"charge_before": -2, "captures": "hole", "zero_phonon_line_eV": 1.86, "relaxation_energy_eV": 0.36, "mean_phonon_energy_meV": 17, "huang_rhys_factor": null, "classical_barrier_to_nonradiative_capture_eV": 1.59, "emission_peak_if_radiative_eV": 1.5, "emission_width_at_300_K_eV": 0.33}}, "structure": {"cell": {"a": 5.503, "c": 9.73}, "sites": [["Ag", "2a", 0, 0, 0], ["Cu", "4d", 0, 0.5, 0.25], ["P", "2b", 0, 0, 0.5], ["S", "8i", 0.2139, 0.2139, 0.3722]], "relaxed_in": "r²SCAN", "starting_structure": "a calculated one from the Alexandria database"}, "ground_state": {"method": "r²SCAN", "program": "our DFT code", "energy_above_hull_meV_per_atom": 0, "magnetic_order": "none"}, "notes_on_the_results": {"notes": ["Aligned by the mean electrostatic potential, HSE06's valence-band top lies 0.70 eV below r²SCAN's, and its conduction-band bottom 0.19 eV above r²SCAN's, whose gap is 1.64 eV with the supercell's settings. Unless it is said below, a deep level stays put while those edges move, so its depth changes by that edge's shift.", "The level (0/−2) takes more than one electron at once (negative U), and there the charge −1 lies 0.18 eV higher.", "At a charge of 0, one Ag atom nearby moves 2.5 Å, into the empty site, and then has 1 P at 2.49 Å, 2 Cu at 2.71 to 2.74 Å and 1 S at 3.02 Å. At a charge of −2, one Ag atom nearby moves 2.7 Å, into the empty site, and then has 1 P at 2.46 Å, 1 S at 2.53 Å and 2 Cu at 2.67 to 2.77 Å.", "At a charge of −2 the defect can capture a hole from the valence-band top, which frees 1.86 eV. The atoms then move, by 11.0 amu^½ Å in mass-weighted distance, and give 0.36 eV to phonons, so the emission peaks at 1.50 eV. Of that relaxation, 0.05 eV is the correction for the cell's size, mostly for the ions' polarisation beyond it. The motion and its forces are only those within the cell. By the forces that set off that motion, the phonons' mean energy is 17 meV, and so the Huang–Rhys factor is 21. That makes the band 0.18 eV wide at half its height in the cold, and 0.33 eV at 300 K. The two states' parabolas cross 1.6 eV up, which is the classical barrier to capture without light. Any error in HSE06's gap passes into these energies. This capture is at the level (−1/−2), 1.86 eV above the valence-band top and 0.67 eV below the conduction-band bottom. That isn't among the levels above, since the state at a charge of −1 misses being stable by 0.18 eV where it comes nearest. In that state, with one unpaired electron, one Ag atom nearby moves 3.0 Å, into the empty site, and then has 1 P at 2.46 Å, 2 Cu at 2.62 Å and 1 Ag at 3.10 Å. Stiff modes rule the phonons' mean energy, and far softer ones the atoms' motion, so that Huang–Rhys factor can't be trusted. In our tests in GaN, this method's emission peaks were 0.15 to 0.9 eV too low.", "With the Fermi level less than 0.02 eV below the conduction-band bottom its energy is below zero, so it would form until it had pushed the Fermi level back.", "At a charge of 0 and −2 it has in effect become Ag on S's site beside a vacancy of Ag. No barrier to that change was calculated, so a plain vacancy may persist, with other levels. Only the nearest neighbours are listed, so longer bonds may be left out. HSE06 often makes so wide a gap too narrow, by a few tenths of an eV or, in the widest, by over 2 eV, so levels may lie further from one edge or both than is given, and one just inside the true gap may be missed. The edges' error also passes into the formation energies of charged states, and of those with a shallow or localised carrier.", "Another form of this crystal is 2 meV per atom lower, so this one may be unstable to a distortion that this supercell can't hold."]}, "run_times": {"this_property": ["Our DFT code, r²SCAN single point (8 atoms, 75 k-points): 4 s on 4 vCPUs (AMD EPYC).", "Our DFT code, HSE06 single point with band energies (8 atoms, 75 k-points, bands at 3 k-points): 39 s on 16 vCPUs (AMD EPYC).", "Our DFT code, r²SCAN single point with band energies (8 atoms, 147 k-points, bands at 4 k-points): 10 s on 4 vCPUs (AMD EPYC).", "Our DFT code, r²SCAN DFPT Γ-point phonons, permittivity and Born charges with their ground state (8 atoms, 5×5×5 k-mesh, further k-points of its own for the field's response): 34 s on 16 vCPUs (AMD EPYC).", "pydefect, finite-size charge corrections, 14 runs: 2 to 3 s each on 4 vCPUs (AMD EPYC), summing to 31 s.", "Its runs, timed or not, include those on the perfect crystal, and any on an element, but not those behind its hull of competing phases."]}}